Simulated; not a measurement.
{"formula": "VPd3", "space_group": "I4/mmm", "property": "optical response and colour of a metal", "method": {"name": "r²SCAN", "program": "dft", "known_error": "In our tests on 21 metals, its reflectance near 633 nm missed the measured one by 4 percentage points in the median, but by 19 to 28 in copper, TiN and AuAl₂, and in an earlier test by 38 in VN."}, "notes": ["The spectrum is that of independent particles, without local fields or spin–orbit coupling. The free electrons' damping isn't calculated, but taken as 0.1 eV. The transitions between bands are smeared by 0.1 eV, and their lifetimes, which would smooth peaks and dips, are left out.", "A reflectance is a flat surface's at normal incidence, and the colour is that of its mirror reflection in daylight. They and ε are means over polarisations. The film is free-standing and has that mean ε, and the sunlight is AM1.5G. The sphere is far smaller than the wavelength, and a value for a range is a mean over photon energy. The dip is the lowest clear local minimum from 390 to 750 nm, and its place is only rough.", "These are the figures of the magnetic order that is given, and can change much with that order. The plasma energy and colour can be far off if the moments are false.", "The lowest plasmon is taken as the first energy at which ε₁ rises through zero with an ε₂ under 2, or under 5 if that zero is sharp. The strongest peak of energy loss can lie far higher. Over 8 eV ε₁ often grazes zero, so the plasmon can be many eV wide, and another zero could have counted. Its energy hasn't been tested against measurement.", "The remaining notes are on the crystal's structure and ground state.", "r²SCAN can give a metal moments that are too large, or that the real one lacks, and can choose the wrong order."], "structure": {"cell": {"a": 3.849, "c": 7.826}, "sites": [["V", "2a", 0, 0, 0], ["Pd", "2b", 0, 0, 0.5], ["Pd", "4d", 0, 0.5, 0.25]], "relaxed_in": "r²SCAN", "starting_structure": "a measured one from the Crystallography Open Database"}, "values": {"unscreened_plasma_energy_of_free_electrons_eV": 4.31, "least_unscreened_plasma_energy_over_polarisations_eV": 3.14, "polarisation_of_plasmon_and_onset": "across c", "lowest_plasmon_eV": 9.12, "interband_onset_eV": null, "reflectance_percent": {"450 nm": 64, "550 nm": 59, "633 nm": 61, "650 nm": 62}, "permittivity_at_633_nm": {"ε1": -5.0, "ε2": 26}, "dip_in_reflectance": {"wavelength_nm": 560, "reflectance_percent": 59}, "interband_ε2": {"0.5 eV": 79, "0.75 eV": 80, "1 eV": 68, "1.25 eV": 47, "1.5 eV": 36, "2 eV": 25, "3 eV": 18, "5 eV": 5.4}, "plasmonic_quality_−ε1/ε2_at_633_nm": 0.19, "colour_CIELAB": {"L*": 82, "a*": 1, "b*": -3, "C*": 3}, "sunlight_absorbed_by_an_opaque_piece_percent": 33, "daylight_through_a_10_nm_film_percent": 16, "width_of_hyperbolic_range_eV": 0.0, "absorption_of_a_small_sphere_in_water_um2_per_um3": {"400 to 700 nm": 11, "700 to 1350 nm": 3.5}, "mean_interband_ε2_from_800_to_2500_nm": 62}, "ground_state": {"method": "r²SCAN", "program": "dft", "energy_above_hull_meV_per_atom": 0, "magnetic_order": "antiferromagnetic"}, "notes_on_the_results": {"notes": ["The free electrons' plasma energy is 4.31 eV (4.8 across c and 3.1 along c). The plasmon is given for light polarised across c, where the crystal conducts best. With the transitions between bands, the lowest plasmon lies at 9.12 eV, where that polarisation's ε₁ rises through zero and ε₂, with the free electrons' part, is 1.6.", "For light polarised across c, the ε₂ of the transitions between bands is already over 1 at 0.3 eV, the lowest energy that is looked at, so no onset is given. A clear window, in which it stays under 1 just above the plasmon, is looked for only where the plasmon lies under 5 eV.", "At 633 nm, depending on the polarisation, it reflects 60% across c and 64% along c, a contrast of 4 points.", "The absorption of a small sphere of it in water has no strong, clear peak between 0.5 and 5 eV, but rises to 98 μm² per μm³ by 5 eV. The sphere's plasmon needs ε₁ near −3.5 and a small ε₂.", "From 0.31 eV to 1.00 eV, ε₁ is negative for one polarisation and positive for another. But to count as hyperbolic it has to be larger in size than ε₂ in both, and no such range is 0.05 eV wide. Within that stretch it comes nearest at 0.45 eV, where ε is −58 + 103i across c and 55 + 83i along c."]}, "run_times": {"this_property": ["r²SCAN single point with independent-particle optics (8 atoms, 810 k-points, 77 empty bands, spin-polarised): 26 min on 16 vCPUs (AMD EPYC)."]}}